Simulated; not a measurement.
{"formula": "BiScO3", "space_group": "C2/c", "property": "large polarons", "method": {"name": "r²SCAN, by Fröhlich's model and Feynman's solution of it, from the band masses, the Born charges and the vibrations at Γ", "program": "dft", "known_error": "In our tests on six simple semiconductors and halides, the electrons' coupling lay within 20% of the value that follows from measurements in five (listed by Devreese, arXiv:cond-mat/0004497) and was half of it in CuCl (whose measured phonon we took from memory), and holes, edges of d or f bands and compounds of Pb, Bi or Po weren't tested."}, "notes": ["Spin–orbit coupling is left out. Where an edge is made of the levels of Bi, other than s levels, it can change that carrier's mass severalfold, and the other values change with the mass.", "Masses are in electron masses, at the polar phonons' energy from each band edge, and α is the Fröhlich coupling. The model leaves out short-range forces, which can trap a carrier whatever its α.", "Here k is in the reciprocal vectors of the cell that is given.", "The remaining notes are on the crystal's structure and ground state.", "With spin–orbit coupling a gap in r²SCAN is usually too narrow, so it needn't be nearer the real one than the gap without."], "values": {"electron_frohlich_coupling": 1.97, "electron_polaron_binding_meV": 111, "electron_polaron_mass_m_e": 0.81, "hole_frohlich_coupling": 4.21, "hole_polaron_binding_meV": 243, "hole_polaron_mass_m_e": null, "mean_longitudinal_polar_phonon_meV": 55}, "structure": {"cell": {"a": 9.889, "b": 5.833, "c": 10.063, "beta": 108.47}, "sites": [["Bi", "8f", 0.1354, 0.1826, 0.6337], ["Sc", "4c", 0.25, 0.25, 0], ["Sc", "4e", 0, 0.2479, 0.25], ["O", "8f", 0.0809, 0.182, 0.082], ["O", "8f", 0.1474, 0.0317, 0.8344], ["O", "8f", 0.1602, 0.4642, 0.3673]], "relaxed_in": "r²SCAN", "starting_structure": "a calculated one from the Materials Project"}, "ground_state": {"method": "r²SCAN", "program": "dft", "energy_above_hull_meV_per_atom": 25, "magnetic_order": "none"}, "notes_on_the_results": {"notes": ["ε∞ is 5.27 and ε₀ is 36.0, and 1/ε∞ − 1/ε₀, as a mean over directions, is 0.160. The longitudinal polar modes that screen most lie between 13 and 79 meV. One mean stands for them only roughly.", "Electrons, at the zone-boundary point k = (1, 0, 0): the conductivity mass is 0.55, and α uses ⟨√m⟩² = 0.55. Summed over the polar modes, α is 1.97, and with a mean phonon of 55 meV the length √(ħ/2mω) is 11.2 Å. The polaron is bound by 111 meV, and its mass is 0.81.", "Holes, at the zone-boundary point k = (0.5, 0.5, −0.5): the conductivity mass is 3.0, and α uses ⟨√m⟩² = 2.4. Summed over the polar modes, α is 4.21, and with a mean phonon of 54 meV the length √(ħ/2mω) is 5.4 Å. The polaron is bound by 243 meV, and its mass is 10. With the band's anisotropy, the coupling adds to the polaron's mass, to first order, as α = 5.03 would in a round band. By direction and band, the masses run from about 1.1 to 12 or more, so one mass stands for them only roughly. So heavy a carrier, with so short a length, may really be a small polaron, which this model doesn't describe. The band is no ellipsoid, and by a rough estimate its warping could change the polaron's mass by over a fifth. So the polaron's mass counts as no value.", "Each band within 0.12 eV of an edge is calculated out to 0.4 Å⁻¹ from it, and interpolated smoothly between the calculated directions. The conductivity mass is from the carriers' mean squared speed in those bands, by Boltzmann's weights. Their kT is set to two fifths of the phonons' energy, so that a parabolic band's current would be carried at that energy.", "For the coupling and the range of masses, a band is taken as a parabola in each direction, which understates α and the polaron's mass where it flattens further out. Where it doesn't reach the phonons' energy, the parabola is fitted where it comes nearest to that, and is rough. In the coupling, a split-off band counts by its Boltzmann factor at 300 K, or is left out if it's over 0.04 eV away and flat in some direction. A polaron's mass is the conductivity mass times the factor that Feynman's whole solution gives for the ellipsoid that best fits its band.", "The remaining notes are on the crystal's structure and ground state.", "The crystal's relaxation began in space group Cc with 20 atoms in the primitive cell, and ended within 0.03 Å of the higher symmetry of space group C2/c.", "Without spin–orbit coupling, a wide gap in r²SCAN of an oxide of Bi is typically within about 10% of the measured edge of absorption."]}, "run_times": {"this_property": ["r²SCAN DFPT Γ-point phonons, permittivity and Born charges with their ground state (20 atoms, 32 k-points, 144-point k-mesh for the field's response in a reduced basis): 11 min on 16 vCPUs (AMD EPYC).", "r²SCAN single point with band energies, 2 runs (20 atoms, 32 k-points): 16 s (bands at 105 k-points) and 60 s (bands at 189 k-points) on 16 vCPUs (AMD EPYC).", "r²SCAN single point with band energies (20 atoms, 32 k-points, bands at 190 k-points): 6.7 min on 4 vCPUs (Intel Xeon).", "Together these used 3.8 vCPU-hours."]}}